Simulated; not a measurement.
{"formula": "Sc3Au4Al7", "space_group": "C2/m", "property": "Bader charges", "method": {"name": "r²SCAN, with Bader's analysis of the density", "program": "our DFT code", "known_error": "In our tests on over 100 crystals, our DFT code's and VASP's mean charges of an element differed by 0.01 e in the median, and by about 0.3 e at most, in perchlorates, where our DFT code's match a calculation with all the electrons."}, "notes": ["Sites are numbered by element in the order of the structure's list, and are given only where an element's atoms differ by 0.05 e or more.", "A Bader charge is not an oxidation state: in a salt it's usually smaller, and in an alloy it also counts how the atoms share the space.", "Our own script averages the atoms' charges, and gives any maximum of the density on a bond between two like atoms of a non-metal or metalloid to those atoms.", "Electrons between the atoms, as in an electride, count as an atom's unless the density has a maximum there.", "The values leave out spin–orbit coupling."], "structure": {"cell": {"a": 15.569, "b": 4.17, "c": 9.54, "beta": 126.67}, "sites": [["Sc", "2a", 0, 0, 0], ["Sc", "4i", 0.3099, 0, 0.3104], ["Au", "4i", 0.1225, 0, 0.8435], ["Au", "4i", 0.3457, 0, 0.7327], ["Al", "2c", 0, 0, 0.5], ["Al", "4i", 0.1556, 0, 0.4282], ["Al", "4i", 0.3224, 0, 0.9694], ["Al", "4i", 0.4944, 0, 0.6955]], "relaxed_in": "r²SCAN", "starting_structure": "a calculated one from the Alexandria database"}, "values": {"mean_charges_e": {"Sc": 1.58, "Au": -3.27, "Al": 1.19}, "charges_of_unlike_sites_e": {"Sc1": 1.67, "Sc2": 1.53, "Al1": 0.64, "Al2": 1.08, "Al3": 1.72, "Al4": 1.05}, "mean_basin_volumes_Å3": {"Sc": 12.0, "Au": 34.2, "Al": 10.8}}, "ground_state": {"method": "r²SCAN", "program": "our DFT code", "energy_above_hull_meV_per_atom": 7, "magnetic_order": "none"}, "run_times": {"this_property": ["Our DFT code, r²SCAN single point with Bader charges (14 atoms, 400 k-points): 22 s on 16 vCPUs (AMD EPYC)."]}}